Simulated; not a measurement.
{"formula": "Mg2Ni6BC", "space_group": "Fm-3m", "property": "Bader charges", "method": {"name": "r²SCAN, with Bader's analysis of the density", "program": "our DFT code", "known_error": "In our tests on over 100 crystals, our DFT code's and VASP's mean charges of an element differed by 0.01 e in the median, and by about 0.3 e at most, in perchlorates, where our DFT code's match a calculation with all the electrons."}, "notes": ["A Bader charge is not an oxidation state: in a salt it's usually smaller, and in an alloy it also counts how the atoms share the space.", "Our own script averages the atoms' charges, and gives any maximum of the density on a bond between two like atoms of a non-metal or metalloid to those atoms.", "Electrons between the atoms, as in an electride, count as an atom's unless the density has a maximum there."], "caution": "The crystal's structure or ground state is in some doubt; see the notes after the results.", "structure": {"cell": {"a": 7.614}, "sites": [["Mg", "8c", 0.25, 0.25, 0.25], ["Ni", "24e", 0.2537, 0, 0], ["B", "4a", 0, 0, 0], ["C", "4b", 0.5, 0.5, 0.5]], "relaxed_in": "r²SCAN", "starting_structure": "a calculated one from the Alexandria database"}, "values": {"mean_charges_e": {"Mg": 1.6, "Ni": -0.27, "B": -0.5, "C": -1.1}, "mean_basin_volumes_Å3": {"Mg": 5.4, "Ni": 13.9, "B": 7.8, "C": 8.2}}, "ground_state": {"method": "r²SCAN", "program": "our DFT code", "energy_above_hull_meV_per_atom": 70, "magnetic_order": "ferromagnetic", "kind_of_order_is_decided_in_this_method": false}, "notes_on_the_results": {"notes": ["The remaining notes are on the crystal's structure and ground state.", "The magnetic order is undecided, since the lowest states are too close to rank with confidence. DFT often gives a metal weak moments that the real one lacks, so this one's may not be real."]}, "run_times": {"this_property": ["Our DFT code, r²SCAN single point with Bader charges (10 atoms, 9×9×9 k-mesh, spin-polarised): 59 s on 4 vCPUs (AMD EPYC)."]}}